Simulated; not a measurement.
{"series": "The ions of HfClₙ(OH), in the gas", "what_changes": "the number of Cl ligands, n", "about": "These values are gathered from the members' own records, and the series may have further members that aren't given here. A pair of members is compared in the methods that have both. The methods disagree on it if two put it in opposite orders, each by more than any stated margin, and it's otherwise too close to tell if one is within that margin. Signs are counted likewise. A percentage is null where the mean size is within the margin. Agreement between methods doesn't show that they're right.", "quantities": [{"quantity": "the vertical ionisation energy, in eV", "methods_and_checks": ["Single points in PySCF, in a triple-zeta basis with diffuse functions (quadruple zeta for CCSD(T)), on ωB97X-D3(BJ) structures, with a shared spin–orbit shift and, unless the value is vertical, zero-point energy. A member may never have been made. The check that follows covers only the members that are marked as within it. On 24 measured vertical ionisation energies of transition metals' compounds (d⁰ and d¹⁰ halides and oxides, metallocenes and two carbonyls), ωB97M-V is off by a mean of 0.22 eV (2.3%), which passes the limit of 5% that was set beforehand, as do its trends."], "members": [{"member": "Hf(OH)", "note": "In ωB97M-V, Hf(OH)⁺ at the neutral's structure is a mixture of spins (⟨S²⟩ is 0.29, against 0.00 for a pure singlet), and no energy is corrected for that.", "ωB97M-V": 6.54, "PBE0-D3(BJ)": 6.55, "r²SCAN-D4": 6.48, "B2GP-PLYP-D3(BJ)": 6.54, "CCSD(T)": 6.6}, {"member": "HfCl(OH)", "ωB97M-V": 7.71, "PBE0-D3(BJ)": 7.45, "r²SCAN-D4": 7.54, "B2GP-PLYP-D3(BJ)": 7.54, "CCSD(T)": 7.69}, {"member": "HfCl2(OH)", "ωB97M-V": 7.58, "PBE0-D3(BJ)": 7.64, "r²SCAN-D4": 7.69, "B2GP-PLYP-D3(BJ)": 7.58, "CCSD(T)": 7.58}, {"member": "HfCl3(OH)", "ωB97M-V": 11.66, "PBE0-D3(BJ)": 11.18, "r²SCAN-D4": 10.92, "B2GP-PLYP-D3(BJ)": 11.5, "CCSD(T)": 11.74}], "agreement": {"margin": 0.05, "all methods": {"on_each_member's_sign": {"agree": 4, "disagree": 0}, "on_each_pair's_order": {"agree": 5, "disagree": 1}}, "PBE0-D3(BJ) against ωB97M-V": {"on_each_member's_sign": {"agree": 4, "disagree": 0}, "on_each_pair's_order": {"agree": 5, "disagree": 1}, "mean_difference": -0.168, "mean_absolute_difference_as_percent_of_the_mean_size": 2.4, "mean_absolute_difference_in_changes_between_members_as_percent_of_their_mean_size": 12.2}, "r²SCAN-D4 against ωB97M-V": {"on_each_member's_sign": {"agree": 4, "disagree": 0}, "on_each_pair's_order": {"agree": 5, "disagree": 1}, "mean_difference": -0.215, "mean_absolute_difference_as_percent_of_the_mean_size": 3.2, "mean_absolute_difference_in_changes_between_members_as_percent_of_their_mean_size": 17.2}, "B2GP-PLYP-D3(BJ) against ωB97M-V": {"on_each_member's_sign": {"agree": 4, "disagree": 0}, "on_each_pair's_order": {"agree": 5, "disagree": 0, "too_close_to_tell": 1}, "mean_difference": -0.0825, "mean_absolute_difference_as_percent_of_the_mean_size": 1.0, "mean_absolute_difference_in_changes_between_members_as_percent_of_their_mean_size": 4.3}, "CCSD(T) against ωB97M-V": {"on_each_member's_sign": {"agree": 4, "disagree": 0}, "on_each_pair's_order": {"agree": 6, "disagree": 0}, "mean_difference": 0.03, "mean_absolute_difference_as_percent_of_the_mean_size": 0.5, "mean_absolute_difference_in_changes_between_members_as_percent_of_their_mean_size": 2.3}}}, {"quantity": "the adiabatic ionisation energy, in eV", "methods_and_checks": ["Single points in PySCF, in a triple-zeta basis with diffuse functions (quadruple zeta for CCSD(T)), on ωB97X-D3(BJ) structures, with a shared spin–orbit shift and, unless the value is vertical, zero-point energy. A member may never have been made. Each ion has the lowest form that any start reached. Other isomers weren't searched for, and may lie lower. The check that follows covers only the members that are marked as within it. On 23 measured adiabatic ionisation energies of transition metals' compounds (small oxides, carbonyls, Cp compounds and three monofluorides), ωB97M-V is off by a mean of 0.22 eV (2.9%), which passes the limit of 5% that was set beforehand, as do its trends."], "members": [{"member": "Hf(OH)", "note": "In ωB97M-V, Hf(OH)⁺ is a mixture of spins (⟨S²⟩ is 0.22, against 0.00 for a pure singlet), and no energy is corrected for that.", "ωB97M-V": 6.42, "PBE0-D3(BJ)": 6.43, "r²SCAN-D4": 6.38, "B2GP-PLYP-D3(BJ)": 6.44, "CCSD(T)": 6.5}, {"member": "HfCl(OH)", "ωB97M-V": 7.18, "PBE0-D3(BJ)": 6.84, "r²SCAN-D4": 6.84, "B2GP-PLYP-D3(BJ)": 7.05, "CCSD(T)": 7.23}, {"member": "HfCl2(OH)", "ωB97M-V": 7.33, "PBE0-D3(BJ)": 7.33, "r²SCAN-D4": 7.36, "B2GP-PLYP-D3(BJ)": 7.34, "CCSD(T)": 7.37}, {"member": "HfCl3(OH)", "ωB97M-V": 11.06, "PBE0-D3(BJ)": 10.88, "r²SCAN-D4": 10.85, "B2GP-PLYP-D3(BJ)": 11.06, "CCSD(T)": 11.17}], "agreement": {"margin": 0.05, "all methods": {"on_each_member's_sign": {"agree": 4, "disagree": 0}, "on_each_pair's_order": {"agree": 6, "disagree": 0}}, "PBE0-D3(BJ) against ωB97M-V": {"on_each_member's_sign": {"agree": 4, "disagree": 0}, "on_each_pair's_order": {"agree": 6, "disagree": 0}, "mean_difference": -0.127, "mean_absolute_difference_as_percent_of_the_mean_size": 1.7, "mean_absolute_difference_in_changes_between_members_as_percent_of_their_mean_size": 8.7}, "r²SCAN-D4 against ωB97M-V": {"on_each_member's_sign": {"agree": 4, "disagree": 0}, "on_each_pair's_order": {"agree": 6, "disagree": 0}, "mean_difference": -0.14, "mean_absolute_difference_as_percent_of_the_mean_size": 1.9, "mean_absolute_difference_in_changes_between_members_as_percent_of_their_mean_size": 9.1}, "B2GP-PLYP-D3(BJ) against ωB97M-V": {"on_each_member's_sign": {"agree": 4, "disagree": 0}, "on_each_pair's_order": {"agree": 6, "disagree": 0}, "mean_difference": -0.025, "mean_absolute_difference_as_percent_of_the_mean_size": 0.5, "mean_absolute_difference_in_changes_between_members_as_percent_of_their_mean_size": 3.3}, "CCSD(T) against ωB97M-V": {"on_each_member's_sign": {"agree": 4, "disagree": 0}, "on_each_pair's_order": {"agree": 6, "disagree": 0}, "mean_difference": 0.07, "mean_absolute_difference_as_percent_of_the_mean_size": 0.9, "mean_absolute_difference_in_changes_between_members_as_percent_of_their_mean_size": 1.7}}}, {"quantity": "the adiabatic electron affinity, in eV", "methods_and_checks": ["Single points in PySCF, in a triple-zeta basis with diffuse functions (quadruple zeta for CCSD(T)), on ωB97X-D3(BJ) structures, with a shared spin–orbit shift and, unless the value is vertical, zero-point energy. A member may never have been made. Each ion has the lowest form that any start reached. Other isomers weren't searched for, and may lie lower. The check that follows covers only the members that are marked as within it. On 36 measured adiabatic electron affinities of transition metals' compounds (mostly oxides and carbonyls, with only two halides), ωB97M-V is off by a mean of 0.20 eV (9.8%), which passes the limit of 12% that was set beforehand, as do its trends."], "members": [{"member": "Hf(OH)", "note": "In ωB97M-V the anion lies above the neutral and a free electron, so it's at best metastable. Hf(OH)⁻ holds its electron so weakly that more diffuse functions might bind it markedly more. In ωB97M-V, Hf(OH)⁻ slid away from the electronic state that it started in.", "ωB97M-V": -0.16, "PBE0-D3(BJ)": 0.08, "r²SCAN-D4": 0.19, "B2GP-PLYP-D3(BJ)": -0.12, "CCSD(T)": -0.04}, {"member": "HfCl(OH)", "ωB97M-V": 0.69, "PBE0-D3(BJ)": 0.84, "r²SCAN-D4": 0.77, "B2GP-PLYP-D3(BJ)": 0.74, "CCSD(T)": 0.72}, {"member": "HfCl2(OH)", "ωB97M-V": 1.05, "PBE0-D3(BJ)": 0.96, "r²SCAN-D4": 0.88, "B2GP-PLYP-D3(BJ)": 1.06, "CCSD(T)": 1.17}, {"member": "HfCl3(OH)", "ωB97M-V": 0.66, "PBE0-D3(BJ)": 0.64, "r²SCAN-D4": 0.66, "B2GP-PLYP-D3(BJ)": 0.59, "CCSD(T)": 0.65}], "agreement": {"margin": 0.05, "all methods": {"on_each_member's_sign": {"agree": 3, "disagree": 1}, "on_each_pair's_order": {"agree": 5, "disagree": 0, "too_close_to_tell": 1}}, "PBE0-D3(BJ) against ωB97M-V": {"on_each_member's_sign": {"agree": 3, "disagree": 1}, "on_each_pair's_order": {"agree": 5, "disagree": 0, "too_close_to_tell": 1}, "mean_difference": 0.07, "mean_absolute_difference_as_percent_of_the_mean_size": 19.5, "mean_absolute_difference_in_changes_between_members_as_percent_of_their_mean_size": 31.7}, "r²SCAN-D4 against ωB97M-V": {"on_each_member's_sign": {"agree": 3, "disagree": 1}, "on_each_pair's_order": {"agree": 5, "disagree": 0, "too_close_to_tell": 1}, "mean_difference": 0.065, "mean_absolute_difference_as_percent_of_the_mean_size": 23.4, "mean_absolute_difference_in_changes_between_members_as_percent_of_their_mean_size": 44.8}, "B2GP-PLYP-D3(BJ) against ωB97M-V": {"on_each_member's_sign": {"agree": 4, "disagree": 0}, "on_each_pair's_order": {"agree": 5, "disagree": 0, "too_close_to_tell": 1}, "mean_difference": 0.0075, "mean_absolute_difference_as_percent_of_the_mean_size": 6.6, "mean_absolute_difference_in_changes_between_members_as_percent_of_their_mean_size": 10.7}, "CCSD(T) against ωB97M-V": {"on_each_member's_sign": {"agree": 3, "disagree": 0, "too_close_to_tell": 1}, "on_each_pair's_order": {"agree": 5, "disagree": 0, "too_close_to_tell": 1}, "mean_difference": 0.065, "mean_absolute_difference_as_percent_of_the_mean_size": 10.9, "mean_absolute_difference_in_changes_between_members_as_percent_of_their_mean_size": 13.1}}}, {"quantity": "the peak of the total cross section for ionisation by electrons, in Å²", "methods_and_checks": ["The binary-encounter-Bethe (BEB) model, on PySCF's Hartree–Fock orbitals with its threshold moved to DFT's ionisation energy, or on G₀W₀'s levels from ωB97X-D3(BJ). Both have core potentials beyond Ne. On 1 measured peak cross section of a transition metal's compound, BEB on Hartree–Fock's levels is off by 0.30 Å² (2.0%), but that is too few to judge."], "members": [{"member": "Hf(OH)", "BEB on Hartree–Fock's levels": 8.41, "BEB on G₀W₀'s levels": 8.99}, {"member": "HfCl(OH)", "BEB on Hartree–Fock's levels": 9.76, "BEB on G₀W₀'s levels": 11.0}, {"member": "HfCl2(OH)", "BEB on Hartree–Fock's levels": 12.0, "BEB on G₀W₀'s levels": 13.5}, {"member": "HfCl3(OH)", "BEB on Hartree–Fock's levels": 14.0, "BEB on G₀W₀'s levels": 15.9}], "agreement": {"BEB on G₀W₀'s levels against BEB on Hartree–Fock's levels": {"on_each_member's_sign": {"agree": 4, "disagree": 0}, "on_each_pair's_order": {"agree": 6, "disagree": 0}, "mean_difference": 1.31, "mean_absolute_difference_as_percent_of_the_mean_size": 11.8, "mean_absolute_difference_in_changes_between_members_as_percent_of_their_mean_size": 22.2}}}, {"quantity": "the mean static electronic polarisability, in Å³", "methods_and_checks": ["ωB97M-V without its VV10 term, in PySCF, with all electrons in x2c-TZVPPall and diffuse functions. The polarisability is the electronic part alone, from the dipole in small static fields. The check that follows covers only the members that are marked as within it. On 16 measured polarisabilities (of hydrides, halides, three metallocenes and OsO4), ωB97M-V is off by a mean of 0.31 Å³ (3.6%), which passes the limit of 6% that was set beforehand, as do its trends."], "members": [{"member": "Hf(OH)", "ωB97M-V": 13.9}, {"member": "HfCl(OH)", "ωB97M-V": 12.1}, {"member": "HfCl2(OH)", "ωB97M-V": 11.4}, {"member": "HfCl3(OH)", "ωB97M-V": 12.5}]}]}